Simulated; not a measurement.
{"formula": "UO2Br2·3H2O", "space_group": "P2_1/c", "property": "electric field gradients and quadrupole couplings", "method": {"name": "r²SCAN+rVV10", "program": "dft", "known_error": "In our tests on 74 crystals, 83 quadrupole couplings of various elements lay typically 10% from the measured ones, and within 25% four times in five, though small ones can be far off."}, "notes": ["The gradients are for atoms at rest. Vzz is the tensor's principal value of largest size. A coupling is the size of eQVzz/h, for the isotope's tabulated quadrupole moment Q (Stone, IAEA, INDC(NDS)-0833, 2021). A site's number counts its element's sites in the structure's order. The gradients are calculated with harder PAW data than usual, which can change the gradients at elements other than U by about a tenth.", "Spin–orbit coupling is left out, which can move the gradients at and beside U. In our tests it moved some heavy elements' by next to nothing, and Bi's in Bi₂Se₃ by over half.", "Our tests had no ²H. Where water or a CH₃, NH₃ or NH₄ group turns, a measured coupling is an average, and can be far smaller.", "The remaining notes are on the crystal's structure and ground state.", "Where empty 5f levels set the gap, that in r²SCAN+rVV10 can be far narrower than a hybrid functional's, and we haven't tested it against measurement.", "With spin–orbit coupling a gap in r²SCAN+rVV10 is usually too narrow, so it needn't be nearer the real one than the gap without."], "caution": "Some of these results are doubtful; see the notes after them.", "structure": {"cell": {"a": 9.506, "b": 6.407, "c": 12.786, "beta": 91.19}, "sites": [["U", "4e", 0.244, 0.087, 0.4197], ["O", "4e", 0.0912, 0.2355, 0.4421], ["O", "4e", 0.1423, 0.7635, 0.9166], ["O", "4e", 0.2038, 0.5589, 0.0949], ["O", "4e", 0.3626, 0.2173, 0.0535], ["O", "4e", 0.4005, 0.5599, 0.9038], ["H", "4e", 0.0466, 0.7001, 0.3948], ["H", "4e", 0.2039, 0.6343, 0.383], ["H", "4e", 0.1642, 0.6964, 0.1072], ["H", "4e", 0.2523, 0.516, 0.1596], ["H", "4e", 0.3126, 0.1403, 0.1077], ["H", "4e", 0.4535, 0.2365, 0.5822], ["Br", "4e", 0.1369, 0.0185, 0.2071], ["Br", "4e", 0.3731, 0.0703, 0.8102]], "relaxed_in": "r²SCAN+rVV10", "starting_structure": "a calculated one from the Materials Project"}, "values": {"sites": {"U": {"Vzz_1e21_V_per_m2": 91.0, "asymmetry": 0.16, "Vzz_axis": "towards a neighbouring O"}, "O1": {"Vzz_1e21_V_per_m2": -0.32, "asymmetry": 0.97, "isotope": "17O", "quadrupole_coupling_size_MHz": 0.2, "highest_NQR_line_MHz": 0.053}, "O2": {"Vzz_1e21_V_per_m2": -14.0, "asymmetry": 0.69, "isotope": "17O", "quadrupole_coupling_size_MHz": 8.69, "highest_NQR_line_MHz": 2.42}, "O3": {"Vzz_1e21_V_per_m2": -14.9, "asymmetry": 0.61, "isotope": "17O", "quadrupole_coupling_size_MHz": 9.2, "highest_NQR_line_MHz": 2.59}, "O4": {"Vzz_1e21_V_per_m2": -13.7, "asymmetry": 0.67, "isotope": "17O", "quadrupole_coupling_size_MHz": 8.49, "highest_NQR_line_MHz": 2.37}, "O5": {"Vzz_1e21_V_per_m2": 0.82, "asymmetry": 0.44, "isotope": "17O", "quadrupole_coupling_size_MHz": 0.508, "highest_NQR_line_MHz": 0.147}, "H1": {"Vzz_1e21_V_per_m2": 3.71, "asymmetry": 0.12, "isotope": "2H", "quadrupole_coupling_size_MHz": 0.257, "highest_NQR_line_MHz": 0.2}, "H2": {"Vzz_1e21_V_per_m2": 3.38, "asymmetry": 0.14, "isotope": "2H", "quadrupole_coupling_size_MHz": 0.233, "highest_NQR_line_MHz": 0.183}, "H3": {"Vzz_1e21_V_per_m2": 3.77, "asymmetry": 0.13, "isotope": "2H", "quadrupole_coupling_size_MHz": 0.261, "highest_NQR_line_MHz": 0.204}, "H4": {"Vzz_1e21_V_per_m2": 3.54, "asymmetry": 0.15, "isotope": "2H", "quadrupole_coupling_size_MHz": 0.245, "highest_NQR_line_MHz": 0.193}, "H5": {"Vzz_1e21_V_per_m2": 3.42, "asymmetry": 0.13, "isotope": "2H", "quadrupole_coupling_size_MHz": 0.236, "highest_NQR_line_MHz": 0.185}, "H6": {"Vzz_1e21_V_per_m2": 3.48, "asymmetry": 0.13, "isotope": "2H", "quadrupole_coupling_size_MHz": 0.24, "highest_NQR_line_MHz": 0.188}, "Br1": {"Vzz_1e21_V_per_m2": 11.0, "asymmetry": 0.29, "isotope": "79Br", "quadrupole_coupling_size_MHz": 81.9, "highest_NQR_line_MHz": 41.6}, "Br2": {"Vzz_1e21_V_per_m2": 9.19, "asymmetry": 0.21, "isotope": "79Br", "quadrupole_coupling_size_MHz": 68.6, "highest_NQR_line_MHz": 34.5}}}, "ground_state": {"method": "r²SCAN+rVV10", "program": "dft", "energy_above_hull_meV_per_atom": 0, "magnetic_order": "none"}, "notes_on_the_results": {"notes": ["Where the asymmetry is near 1, Vzz's sign and axis say little."]}, "run_times": {"this_property": ["r²SCAN+rVV10 single point with electric field gradients (56 atoms, 48 k-points, 800 eV cutoff): 81 s on 16 vCPUs (AMD EPYC)."]}}